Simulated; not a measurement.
{"formula": "Y2RhAu", "space_group": "P4/mmm", "property": "orbital make-up of the electronic states", "method": {"name": "r²SCAN, with Löwdin's projections of the states", "program": "our DFT code", "known_error": "In our tests on 61 crystals, our DFT code and VASP agreed within 0.05 eV on a centre and 1 point on a share nine times in ten, but another choice of orbitals often changes a share by 10 to 60% of itself, and typically moves a centre by 0.1 eV, or by 0.3 for an early metal's d and 0.7 for a metal's p."}, "notes": ["Our DFT code projects the states on free atoms' orbitals, made orthogonal by Löwdin's method, and our own script averages over energy, so counts and shares are approximate.", "A shell's centre is the mean energy of the middle 80% of its filled states, over all its element's atoms, and its marks are the means around their 10% and 90% points. Its count includes its share of the bonds, so a formally empty shell has one too.", "Energies are from the Fermi level, and states are counted down to −12 eV, or −17 for Y 4d. A shell may have gaps between its marks, so its centre is a mean and needn't be a level. Weight in a distant band can pull a mark far out, and the centre too.", "Densities of states are of both spins, and are converged to about 5%, except beside narrow peaks and in dips. Those at the Fermi level are averaged over about 0.1 eV, so beside a steep edge they take in its tail.", "The rest of the states lies in shells that aren't named, such as most elements' outer s, or in no orbital, as between the atoms. Most metals' empty p shells aren't projected on, so their neighbours' counts and shares take in part of that weight.", "The d shell of Y is wide enough to take in part of the neighbours' states, so its weight in the filled states and at the Fermi level can be too high.", "These states are calculated without spin–orbit coupling, which would split Au 5d."], "structure": {"cell": {"a": 3.481, "c": 7.103}, "sites": [["Y", "2g", 0, 0, 0.2368], ["Rh", "1c", 0.5, 0.5, 0], ["Au", "1d", 0.5, 0.5, 0.5]], "relaxed_in": "r²SCAN", "starting_structure": "a calculated one from the Alexandria database"}, "values": {"filled_shells": {"Y 4d": {"electrons_per_atom": 2.1, "centre_eV": -2.55, "lower_mark_eV": -5.3, "upper_mark_eV": -0.4}, "Rh 4d": {"electrons_per_atom": 8.4, "centre_eV": -2.44, "lower_mark_eV": -3.3, "upper_mark_eV": -1.4}, "Au 5d": {"electrons_per_atom": 9.6, "centre_eV": -5.15, "lower_mark_eV": -5.6, "upper_mark_eV": -4.1}}, "states_at_the_fermi_level_per_eV_per_atom": 0.55, "mean_states_per_eV_per_atom_in_ranges_from_the_fermi_level": {"−1.5 to 0 eV": 0.46, "−0.3 to 0 eV": 0.6, "0 to 0.3 eV": 0.57, "0 to 1.5 eV": 0.76}, "shares_at_the_fermi_level_percent": {"Y 4d": 48, "Rh 4d": 22, "Au 5d": 4, "the rest": 26}, "states_at_the_fermi_level_per_eV_per_atom_of_its_element": {"Y 4d": 0.53, "Rh 4d": 0.48, "Au 5d": 0.082}}, "ground_state": {"method": "r²SCAN", "program": "our DFT code", "energy_above_hull_meV_per_atom": 28, "magnetic_order": "none"}, "notes_on_the_results": {"notes": ["Within 1.5 eV of the Fermi level the density of states, per eV and atom and averaged over about 0.1 eV, is highest (1.12) at the upper end of that range. Within 1.5 eV of the Fermi level it is lowest (0.23) at −0.90 eV."]}, "run_times": {"this_property": ["Our DFT code, r²SCAN single point with density of states (4 atoms, 500 k-points, 3,610-point k-mesh for the density of states): 17 s on 4 vCPUs (AMD EPYC)."]}}